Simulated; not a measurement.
{"formula": "CsLiSnSe2", "space_group": "C2/m", "property": "spin–orbit splittings at the band edges", "method": {"name": "r²SCAN with spin–orbit coupling", "program": "dft", "known_error": "In our tests on 11 semiconductors with no atom heavier than tellurium, r²SCAN's split-off energies were typically 5% under the measured ones (in Carrier and Wei, arXiv:cond-mat/0403409), while its gaps are usually too narrow, and its spin splittings have had only one test against measurement (Sakano et al., arXiv:1205.3005)."}, "notes": ["The bands, and so the gap, were made self-consistent with spin–orbit coupling, with no atom moved.", "The crystal has an inversion, which with time reversal keeps every level twofold, so no band's spins are split.", "Coordinates of k are in the reciprocal axes of the conventional cell.", "The remaining notes are on the crystal's structure and ground state.", "The gap in r²SCAN+rVV10 is typically 20 to 30% too narrow, by our tests."], "structure": {"cell": {"a": 15.865, "b": 4.239, "c": 9.85, "beta": 93.32}, "sites": [["Cs", "4i", 0.1465, 0, 0.3062], ["Li", "4i", 0.2015, 0, 0.9297], ["Sn", "4i", 0.4307, 0, 0.234], ["Se", "4i", 0.163, 0, 0.6727], ["Se", "4i", 0.3629, 0, 0.9858]], "relaxed_in": "r²SCAN+rVV10", "starting_structure": "a calculated one from the Alexandria database"}, "values": {"r²SCAN_gap_without_the_coupling_eV": 1.58, "r²SCAN_gap_with_the_coupling_eV": 1.54, "valence_top_at": "zone-boundary point k = (1, 0, 0)", "conduction_bottom_at": "zone-boundary point k = (1, 0, 0)", "valence_spin_splitting_meV": 0, "valence_spin_splitting_coefficient_α_eV_Å": 0, "conduction_spin_splitting_meV": 0, "conduction_spin_splitting_coefficient_α_eV_Å": 0}, "ground_state": {"method": "r²SCAN+rVV10", "program": "dft", "energy_above_hull_meV_per_atom": 73, "magnetic_order": "none"}, "notes_on_the_results": {"notes": ["Without the coupling, neither edge is a threefold level that lies clear of the other bands, so no split-off energy is given."]}, "run_times": {"this_property": ["r²SCAN single point, 2 runs (10 atoms): 7 s (36 k-points) and 27 s (120 k-points) on 4 vCPUs (Intel Xeon).", "r²SCAN single point with band energies (10 atoms, 36 k-points, bands at 85 k-points): 14 s on 16 vCPUs (Intel Xeon).", "r²SCAN single point with band energies (10 atoms, 36 k-points, bands at 5 k-points): 17 s on 4 vCPUs (Intel Xeon).", "r²SCAN+SOC single point with band energies (10 atoms, 36 k-points, with a search for the band edges over many further k-points): 24 s on 16 vCPUs (Intel Xeon).", "Together these used 14 vCPU-minutes."]}}